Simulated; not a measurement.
{"formula": "Ba3Lu4O9", "space_group": "R3", "property": "doping limits", "method": {"name": "r²SCAN supercells of the charged native defects, at one k-point, corrected for their size, and set against HSE06's band edges, with the energies of some that come near setting a limit from a larger supercell of 176 atoms", "program": "VASP 6.6.1, with our DFT code for the band edges and the permittivity, and pydefect 0.10.1 for the correction", "known_error": "Where two crystals' limits differed by 0.75 eV or more, the one with the lower value had reached the higher measured carrier density in 26 of 26 p-type pairs, mostly against three oxides, and 36 of 47 n-type ones, and in wide gaps the limits can be too hopeful by 0.7 eV or more."}, "notes": ["The limits are from vacancies of Ba, Lu and O; interstitial Ba, Lu and O; the antisites O on Ba, O on Lu, Ba on O, Lu on O, Lu on Ba and Ba on Lu. Of the sites of Lu, only three were calculated. Net charges are in brackets, with any spin. With its electrons paired, each is taken at its usual charges, or, if it has none, at growing charges of both signs, up to one that is too great for it, and beyond 4 only as far as its ions' full charges lead. Unpaired electrons are tried where one of those states has a level for them. A listed state needn't be the defect's stable one anywhere in the gap, and at a high charge may include carriers that the host traps beside it. The supercell has 64 atoms, and its images lie 10.8 Å apart. There, at one mean-value k-point, away from Γ, VASP relaxed 156 defect structures with PBEsol, and then, with r²SCAN, each defect's best at each charge that it held. A relaxation stops, often at its first step in the second functional, once it is predicted to gain under 4 meV more in the first or 8 meV in the second, and that gain is counted. One that runs out of steps may have up to 50 meV left. The size correction (after Kumagai and Oba) uses a static permittivity of 19 to 45 by axis.", "A limit is the Fermi level at which the first of these native defects costs nothing, and says nothing of whether a dopant dissolves or is shallow.", "The remaining notes are on the crystal's structure and ground state.", "The gap in r²SCAN is typically 20 to 30% too narrow, by our tests."], "values": {"host_band_gap_eV": 5.0, "p_type_limit_above_valence_band_eV": 0.72, "n_type_limit_below_conduction_band_eV": null, "growth_for_these_limits": "the best for each doping"}, "structure": {"cell": {"a": 5.999, "c": 24.866}, "sites": [["Ba", "3a", 0, 0, 0], ["Ba", "3a", 0, 0, 0.1617], ["Ba", "3a", 0, 0, 0.5829], ["Lu", "3a", 0, 0, 0.2987], ["Lu", "3a", 0, 0, 0.4233], ["Lu", "3a", 0, 0, 0.7373], ["Lu", "3a", 0, 0, 0.8623], ["O", "9b", 0.0009, 0.5412, 0.5808], ["O", "9b", 0.0137, 0.443, 0.0247], ["O", "9b", 0.1134, 0.7646, 0.4683]], "relaxed_in": "r²SCAN", "starting_structure": "a calculated one from the Materials Project"}, "ground_state": {"method": "r²SCAN", "program": "our DFT code", "energy_above_hull_meV_per_atom": 0, "magnetic_order": "none"}, "notes_on_the_results": {"notes": ["Aligned by the mean electrostatic potential, HSE06's valence-band top lies 0.93 eV below r²SCAN's, and its conduction-band bottom 0.14 eV above r²SCAN's, whose gap is 3.92 eV with the supercell's settings. The chemical potentials are bounded by the crystal's competing phases, calculated in our DFT code with r²SCAN at 0 K, and by O₂ at 1000 K and 1 bar, with free energies from CODATA and the NIST-JANAF tables. Any lower form of its own formula is ignored.", "With r²SCAN, VASP also relaxed the defects that come within 0.2 eV of setting the p-type limit in a larger supercell, of 176 atoms whose images lie 15.0 Å apart, and corrected them likewise. That changed their energies by −0.15 eV for the O vacancy (2+) and +0.08 eV for Lu on Ba (+). The results include those changes, while the structures and the other defects' energies are the first cell's. The first cell alone gave a p-type limit of 0.64 eV. In our tests, doubling the cell once more moved such defects' pinning levels by 0.03 eV on average, either way, and by 0.16 at most.", "p-type limit: 0.72 eV, counted from the valence-band top into the gap. With the Fermi level there, the O vacancy (2+) costs nothing. This is in the growth that favours p-type doping most, with chemical potentials, counted from the elements at 0 K, of −4.42 eV for Ba, −8.16 eV for Lu and −1.10 eV for O, in equilibrium with O₂ gas at 1000 K and 1 bar and solid BaO from the Materials Project.", "In that growth, with the Fermi level at the valence-band top, the formation energies, in the order in which the donors would pin it, are −1.43 eV for the O vacancy (2+), −0.51 eV for Lu on Ba (+), −0.39 eV for Lu on O (5+), 0.09 eV for interstitial Lu (3+), 0.36 eV for Ba on O (4+), 1.93 eV for Lu on O (4+, spin 1/2), 1.65 eV for interstitial Ba (2+), 3.31 eV for Ba on O (3+, spin 1/2), 1.70 eV for the O vacancy (+, spin 1/2), 5.65 eV for Lu on O (3+), 4.15 eV for interstitial Lu (2+, spin 1/2), 6.76 eV for Ba on O (2+), 4.41 eV for O on Lu (+), 9.53 eV for Lu on O (2+, spin 1/2), 6.19 eV for interstitial Ba (+, spin 1/2) and 14.09 eV for Lu on O (+). For a lower form of interstitial Ba (2+), a lower form of Ba on O (4+), Ba on O (+) and a lower form of Lu on O (5+) there is only a rough estimate from PBEsol, by which each would pin the Fermi level later. Around the O vacancy (2+), its 2 nearest Lu (at first 2.17 Å away) move about 0.15 Å outwards.", "n-type limit: not settled, since the whole cell rearranged around one form of O on Lu (5−), which might pin first. The structures that did settle put it at 0.14 eV or more, counted from the conduction-band bottom into the gap. With the Fermi level at that value, interstitial O (2−) costs nothing. This is with chemical potentials, counted from the elements at 0 K, of 0.00 eV for Ba, −1.09 eV for Lu and −5.72 eV for O, in equilibrium with elemental Ba and solid BaLu₂O₄ from the Materials Project.", "In that growth, with the Fermi level at the conduction-band bottom, the formation energies, in the order in which the acceptors would pin it, are −0.28 eV for interstitial O (2−), −0.27 eV for the Ba vacancy (2−), −0.07 eV for O on Ba (5−, spin 1/2), −0.05 eV for O on Ba (4−), 0.62 eV for the Lu vacancy (3−), 1.23 eV for O on Lu (5−), 2.80 eV for O on Ba (3−, spin 1/2), 0.99 eV for Ba on Lu (−), 4.03 eV for O on Lu (4−, spin 1/2), 4.06 eV for the Lu vacancy (2−, spin 1/2), 6.53 eV for O on Lu (3−), 5.56 eV for O on Ba (2−), 2.85 eV for interstitial O (−, spin 1/2), 6.52 eV for Ba on O (2−), 9.80 eV for O on Lu (2−, spin 1/2), 7.17 eV for Lu on O (−) and 13.12 eV for O on Lu (−). For Ba on O (4−) and Ba on O (−) there is only a rough estimate from PBEsol, by which each would pin the Fermi level later. Interstitial O (2−) has 2 Lu at 2.23 Å, 2 Ba at 2.45 Å and 2 O at 2.70 Å, and one O atom has moved 0.9 Å away from it.", "HSE06 often falls short in a gap this wide. DD-RSH-CAM, a hybrid whose exact exchange follows the crystal's screening in r²SCAN, puts the band edges 6.3 eV apart, by our DFT code and without spin–orbit coupling. In oxides that is often 0.5 eV or more too wide. With its edges in place of HSE06's, the same defects would give a p-type limit of 1.69 eV. In our tests on four oxides and nitrides, published n-type limits lay within about 0.2 eV of DD-RSH-CAM's, and three p-type ones between the two hybrids'.", "O on Ba (2+), O on Ba (+), O on Lu (3+) and O on Lu (2+) are left out, since each doesn't hold that charge here, and takes electrons from the valence band or from distant atoms. O on Lu (6−) and Lu on O (3−) are left out, since each doesn't hold that charge here, and gives electrons to the conduction band or to distant atoms. Whether a defect holds a charge was tested only in PBEsol or r²SCAN, so a state that is left out might be held with the Fermi level between r²SCAN's band edge and HSE06's. The p-type limit lies beyond r²SCAN's own band edge, so such a state could pin the Fermi level sooner. A hole or an electron in a wide orbital that is made of a band's own states is taken to move with that band's edge from r²SCAN to HSE06. The formation energies above include that change, which is 0.28 eV for Ba on O (2−)."]}, "run_times": {"this_property": ["Our DFT code, r²SCAN single point (16 atoms, 49 k-points): 20 s on 4 vCPUs (Intel Xeon Platinum 8124M).", "Our DFT code, HSE06 single point with band energies (16 atoms, 25 k-points, bands at 5 k-points): 68 s on 16 vCPUs (AMD EPYC).", "Our DFT code, r²SCAN single point with band energies (16 atoms, 81 k-points, bands at 4 k-points): 38 s on 4 vCPUs (Intel Xeon Platinum 8175M).", "Our DFT code, r²SCAN DFPT Γ-point phonons, permittivity and Born charges with their ground state (16 atoms, 49 k-points, further k-points of its own for the field's response): 44 s on 16 vCPUs (AMD EPYC).", "pydefect, finite-size charge corrections, 191 runs: 2 to 4 s each on 4 vCPUs (Intel Xeon), summing to 6.6 min.", "Our DFT code, r²SCAN DFPT permittivity and Born charges with their ground state (16 atoms, 49 k-points, further k-points of its own for the field's response): 17 s on 16 vCPUs (AMD EPYC).", "Our DFT code, RPA@r²SCAN dielectric matrix at one q-point with its ground state (16 atoms, 4 k-points, 1,078 empty bands, 150 eV screening cutoff): 29 s on 16 vCPUs (AMD EPYC).", "Our DFT code, DD-RSH-CAM single point (16 atoms, 25 k-points): 64 s on 16 vCPUs (AMD EPYC).", "Our DFT code, DD-RSH-CAM's screened stand-in single point with band energies (16 atoms, 25 k-points, bands at 5 k-points): 2.5 min on 16 vCPUs (AMD EPYC).", "Its runs, timed or not, include those on the perfect crystal, and any on an element, but not those behind its hull of competing phases."]}}